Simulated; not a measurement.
{"material": "amorphous In₆₁Mg₂₀Zn₁₉ oxide", "nominal_atomic_percent": {"In": 26.46, "Mg": 8.68, "O": 56.62, "Zn": 8.24}, "how_its_cells_were_made": "The learned potential PET-MAD-S 1.6 cooled 6 melts of about 98 atoms (starting temperature 3000 to 3300 K) at 67 to 210 K/ps, with its pressure corrected to DFT's, to 45% of their starting temperature, and then to 300 K in a few ps. VASP, in r²SCAN+rVV10 without spin, then relaxed each glass's atoms and volume at 0 K. Springs kept the hot anions from pairing. So fast a quench leaves more disorder than a real glass has, and the composition may really crystallise or unmix.", "cell": "Number 4 of 6. One cell's values scatter about the glass's.", "atoms_in_the_cell": {"In": 26, "Mg": 8, "O": 55, "Zn": 8}, "structure": {"method": "A learned potential's quench, last relaxed in r²SCAN+rVV10 by our DFT code.", "cubic_cell_side_angstrom": 10.819, "positions_angstrom": {"In": [[8.7, 0.1, 7.15], [8.16, 0.74, 3.53], [10.8, 4.17, 0.28], [7.99, 3.63, 1.85], [2.91, 8.17, 3.5], [0.22, 5.94, 3.27], [9.94, 7.64, 8.64], [5.69, 9.68, 4.34], [10.28, 2.85, 4.88], [7.24, 4.3, 7.0], [7.56, 9.15, 1.05], [7.12, 6.51, 9.48], [5.87, 9.47, 9.2], [5.83, 1.28, 6.62], [7.46, 6.51, 4.21], [3.04, 4.64, 2.13], [8.05, 1.67, 9.92], [0.6, 1.66, 8.05], [4.04, 7.22, 10.41], [10.76, 9.46, 2.68], [2.55, 2.37, 10.38], [3.14, 10.15, 0.99], [10.72, 10.47, 10.55], [2.89, 10.12, 8.18], [1.12, 7.18, 0.22], [4.39, 7.0, 6.52]], "Mg": [[0.52, 10.78, 5.42], [9.26, 8.66, 5.16], [2.6, 4.63, 5.03], [1.1, 8.14, 6.36], [1.68, 5.32, 8.23], [9.03, 6.56, 0.96], [6.19, 6.24, 1.6], [5.86, 1.12, 1.56]], "O": [[10.33, 6.0, 10.19], [6.59, 4.96, 3.12], [2.91, 8.4, 6.99], [2.38, 6.15, 3.76], [1.56, 2.92, 1.24], [1.09, 3.47, 9.03], [3.71, 10.12, 3.02], [10.18, 1.43, 6.37], [6.11, 4.79, 8.67], [0.64, 4.5, 4.92], [9.29, 2.75, 0.31], [0.6, 8.74, 9.68], [0.45, 6.53, 7.29], [4.58, 0.35, 5.28], [4.85, 0.33, 8.24], [5.92, 7.81, 0.18], [7.34, 8.47, 5.07], [8.51, 7.96, 10.28], [8.41, 6.45, 7.75], [3.8, 9.34, 9.93], [8.84, 4.15, 5.77], [1.28, 1.37, 4.18], [1.69, 0.61, 9.63], [6.31, 6.04, 6.0], [7.45, 9.45, 7.87], [9.71, 0.66, 9.02], [4.07, 1.17, 0.63], [1.16, 8.91, 4.47], [10.62, 7.6, 1.89], [1.33, 5.44, 1.41], [9.58, 6.79, 4.64], [9.6, 4.95, 2.07], [2.81, 8.05, 1.32], [4.14, 3.11, 9.32], [3.19, 5.21, 6.82], [7.39, 0.45, 5.48], [7.66, 7.42, 2.27], [9.3, 10.33, 1.29], [6.45, 2.53, 0.21], [1.81, 0.42, 6.86], [10.19, 9.18, 6.82], [5.53, 3.29, 6.12], [1.15, 10.71, 1.49], [6.74, 2.27, 2.96], [7.4, 5.27, 0.36], [7.42, 2.0, 7.94], [6.76, 10.79, 10.61], [3.68, 3.55, 3.75], [4.53, 5.37, 0.86], [4.66, 7.85, 4.57], [9.61, 2.2, 3.05], [2.47, 6.29, 9.66], [9.7, 10.29, 4.23], [6.65, 10.36, 2.59], [5.47, 7.54, 8.33]], "Zn": [[10.01, 5.62, 6.2], [5.18, 1.47, 9.78], [3.07, 0.8, 4.28], [7.14, 7.76, 6.9], [5.61, 3.54, 4.07], [5.61, 4.18, 10.49], [0.64, 1.66, 2.38], [4.47, 4.07, 7.69]]}}, "density": {"method": "The volume that VASP's r²SCAN+rVV10 gave after the learned potential's quench.", "known_error": "It was 4% from the measured density (root mean square) in 45 oxide glasses and dense films.", "g_per_cm3": 6.01}, "thermal_conductivity": {"method": "Calculated by the harmonic theory of Allen and Feldman, in r²SCAN+rVV10 without spin, by our plane-wave PAW DFT code. That relaxed the cell's atoms again at its volume, to 0.003 eV/Å, and found its force constants by perturbation theory, at 500 eV and Γ. They were interpolated to 4×4×4 wavevectors, with the long-ranged forces of the Born charges. A mode's diffusivity sums its couplings to the others by the heat flux, and we gave that sum's delta function a Gaussian's standard deviation of 1.1 meV, which is four spacings of the lower half of the modes. The modes have Bose–Einstein statistics, and the structure is frozen at every temperature. Anharmonicity, the long free paths of sound waves, any electrons' heat and a film's interfaces are left out.", "known_error": "It usually reads low, and it failed its check on films. For about 55 bulk oxide glasses at room temperature, it gave a median 0.8 of the measured value, and 0.65 to 1.1 for eight in ten. About a quarter of those were measured as diffusivities, which we multiplied by our own heat capacities. For 19 oxide and nitride films the median was 0.8 too, but that range was 0.5 to 1.6, and it predicted the changes between one laboratory's films no better than assuming none. In–Zn and In–Ga–Zn oxides read 0.45 to 0.75, and no oxide of Hf or Zr could be checked. Other temperatures are nearly unchecked, and the cold values can be much lower still, as Si₃N₄'s was at 100 K.", "at_300_k_w_per_m_k": 0.758, "along_x_y_and_z_at_300_k_w_per_m_k": [0.76, 0.726, 0.786], "by_temperature_w_per_m_k": {"100 K": 0.41, "150 K": 0.547, "200 K": 0.645, "250 K": 0.712, "300 K": 0.758, "400 K": 0.813, "500 K": 0.842, "600 K": 0.859}}, "dielectric_response": {"method": "Perturbation theory in r²SCAN+rVV10 by our DFT code, on a shifted 2×2×2 mesh, with the ions' part from the harmonic modes at Γ. One soft mode can dominate that part in a cell.", "known_error": "These weren't themselves checked against measurements. In 356 oxide cells both constants were a median 2% above those of a method in VASP, whose static constant erred by about 25% against measured oxides. That one was 1.6 to 1.8 times too high for five of nine films with much La or Zr, and only 0.4 to 0.6 of the four highest measured constants, those of Nb₂O₅, SrTa₂O₆, LaLuO₃ and a bismuth borate.", "electronic_dielectric_constant": 4.18, "static_dielectric_constant": 15.1, "mean_born_charges_e": {"In": 3.16, "Mg": 2.02, "O": -2.09, "Zn": 2.1}}, "notes_on_the_results": {"remarks": ["1 of the 6 melts showed Bragg peaks at first, and ended amorphous only when cooled again, faster."]}, "run_times": ["r²SCAN+rVV10 relaxation, perturbation theory with a field and Allen–Feldman sums in our DFT code (97 atoms): 629 s on 16 vCPUs (AMD EPYC)."]}